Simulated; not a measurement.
{"formula": "HfZrFeSi2", "space_group": "C2/m", "property": "plasma frequency and Fermi velocity", "method": {"name": "r²SCAN", "program": "The DFT code and BoltzTraP2 26.3.1", "known_error": "In our tests on 28 metals, its plasma frequencies missed the measured ones by 13% in the median and were mostly too high, most of all in the magnets Fe and FeSn, at 1.7 and 2.6 times the measured."}, "notes": ["BoltzTraP2 interpolated the bands from 2763 irreducible k-points. The sums over the Fermi surface are at 300 K, without spin–orbit coupling, averaged over magnetic domains. The plasma frequency is Drude's, unscreened. All electrons are taken to have one mean free path λ, which isn't calculated. Correlations that make electrons heavier are left out.", "These are the figures of the magnetic order that is given, and can change much with that order.", "The remaining notes are on the crystal's structure and ground state.", "r²SCAN puts the magnetic metals Cr, Fe and Co too low in energy beside many of their compounds, so one that has been made can seem unstable, most of all where that element is among its competing phases.", "r²SCAN can give a metal moments that are too large, or that the real one lacks, and can choose the wrong order."], "structure": {"cell": {"a": 9.844, "b": 3.893, "c": 9.495, "beta": 118.56}, "sites": [["Hf", "4i", 0.1883, 0, 0.1003], ["Zr", "4i", -0.0003, 0, 0.6758], ["Fe", "4i", 0.2804, 0, 0.6311], ["Si", "4i", 0.3544, 0, 0.4287], ["Si", "4i", 0.4852, 0, 0.1196]], "relaxed_in": "r²SCAN", "starting_structure": "a calculated one from the Open Quantum Materials Database"}, "values": {"plasma_frequency_eV": 1.99, "rms_fermi_velocity_1e5_m_per_s": 2.28, "resistivity_times_mean_free_path_1e-16_ohm_m2": 30.8, "lowest_plasma_frequency_eV": 1.69, "highest_plasma_frequency_eV": 2.26, "resistivity_times_mean_free_path_along_best_axis_1e-16_ohm_m2": 25.4, "resistivity_times_mean_free_path_along_worst_axis_1e-16_ohm_m2": 40.3}, "ground_state": {"method": "r²SCAN", "program": "dft", "energy_above_hull_meV_per_atom": 40, "magnetic_order": "antiferromagnetic"}, "notes_on_the_results": {"notes": ["The plasma frequency is 2.26 eV at 6° from the normal to the bc plane, 1.98 at 6° from c and 1.69 along b, with a root mean square of 1.99. On their own k-mesh, these sums have 0.47 states per eV and atom at the Fermi level.", "The resistivity times λ is 25.4 × 10⁻¹⁶ Ω m² along [101], 30.2 at 3° from [10−1] and 40.3 along b, with a harmonic mean of 30.8."]}, "run_times": {"this_property": ["r²SCAN single point with band energies, 13 runs (20 atoms, 320 k-points, spin-polarised): from 2.1 min (bands at 460 k-points) to 6.4 min (bands at 476 k-points) on 16 vCPUs, summing to 56 min.", "BoltzTraP2, band interpolation and Boltzmann transport, 4 runs (20 atoms, 16 bands): from 5 s (136 irreducible k-points) to 53 s (2,763 irreducible k-points) on 4 vCPUs (AMD EPYC), summing to 69 s.", "Together these used 15 vCPU-hours."]}}